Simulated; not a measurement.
{"material": "amorphous Ta₆₉Te₃₁ oxide", "family": "optical oxide films and glasses", "design": {"base": "Ta", "second": "Te", "second_percent": 31, "third": null, "third_percent": 0, "fourth": null, "fourth_percent": 0}, "nominal_atomic_percent": {"O": 70.1, "Ta": 20.63, "Te": 9.27}, "method": "One cell of this glass, which learned potentials quenched from the melt and DFT then relaxed. One cell's values scatter about the glass's. Springs kept the hot anions from pairing. So fast a quench leaves more disorder than a real glass has, and the composition may really crystallise or unmix. VASP then calculated the cells in r²SCAN+rVV10 at one k-point, without spin. A cell counts as relaxed if no force is over 0.15 eV/Å. A learned potential proposes how the ions follow a strain or a field, and directions in which it slides are pinned. That can leave one cell's modulus a fifth too high. The moduli are Voigt's averages, an upper bound. Neighbours are counted within 1.32 times the cation's usual distance to its three nearest anions, and their means are over the cations. The mean bond length averages each kind of bond's median. The formation energy is from the elements' crystals and molecules, whose runs had their own cutoff and k-meshes, with no correction. The electrons' responses are plain r²SCAN's. The spectrum is of independent electrons on a finer mesh, with the empty bands raised by HSE06's shift. Tauc's line is fitted where α is 30,000 to 200,000 per cm, and no gap is given where it ends well below the cells' lowest transitions. The index is at 633 nm, from ε∞ in a finite field, with that spectrum's dispersion.", "check_against_measurements": {"summary": "Against measurements on dense films and bulk glasses of oxides and oxynitrides, this method's mean error, and its root-mean-square error in a change, were: density 1% low and 5% (45 cases); Young's modulus 18% low and 21% (29 cases); index 1% high and 3% (34 cases); dielectric constant κ 3% low and 37% (76 cases); Tauc gap 13% low and 23% (31 cases, and 1 with no value). Over amorphous materials of all sorts, they were 1% high and 2% for 50 bond lengths, and 1% high and 13% for 53 coordination numbers. No formation energy or thermal conductivity was compared.", "properties": {"density": {"bar": "met", "least_change_taken_as_resolved": "12%"}, "Young's modulus": {"bar": "missed, with an error in a change of 21% (23% among films), against a bar of 11% and 64% for predicting no change", "least_change_taken_as_resolved": "26%"}, "refractive index": {"bar": "missed, with an error in a change of 4.1% among films, against a bar of 3.5% and 19% for predicting no change", "least_change_taken_as_resolved": "7%"}, "dielectric constant κ": {"bar": "missed, with an error in a change of 37% (45% among films), against a bar of 15% and 90% for predicting no change", "least_change_taken_as_resolved": "57%"}, "Tauc gap": {"bar": "missed, with an error in a change of 23%, against a bar of 9% and 39% for predicting no change", "least_change_taken_as_resolved": "26%"}, "mean bond length": {"bar": "missed, with an error in a change of 2.7% among films, against a bar of 2% and 22% for predicting no change", "least_change_taken_as_resolved": "4%"}, "mean coordination number": {"bar": "missed, with an error in a change of 13% (15% among films), against a bar of 10% and 69% for predicting no change", "least_change_taken_as_resolved": "17%"}}}, "atoms_in_the_cell": {"O": 68, "Ta": 20, "Te": 9}, "density_g_per_cm3": 6.809, "youngs_modulus_gpa": 69.335, "mean_coordination": 5.034, "mean_bond_length_angstrom": 1.954, "formation_energy_ev_per_atom": -2.484, "static_dielectric_constant": 18.581, "refractive_index": 2.107, "tauc_gap_ev": 4.22, "bulk_modulus_gpa": 41.636, "shear_modulus_gpa": 28.359, "electronic_dielectric_constant": 4.233, "hse06_gap_between_levels_at_gamma_ev": 4.087, "failures": [], "structure_from_the_learned_potential": {"cubic_cell_side_angstrom": 11.36, "positions_angstrom": {"O": [[6.103, 2.62, 4.582], [4.79, 6.278, 0.098], [3.98, 8.063, 4.713], [8.637, 3.721, 4.894], [6.875, 0.216, 6.315], [8.959, 9.763, 10.501], [8.661, 6.743, 6.107], [4.319, 0.968, 5.681], [5.279, 2.091, 0.705], [2.491, 2.894, 0.997], [2.554, 1.835, 7.442], [9.394, 4.717, 7.654], [4.747, 3.42, 7.161], [6.497, 8.264, 5.541], [7.138, 1.785, 10.042], [11.028, 5.538, 3.676], [1.655, 3.788, 3.71], [6.402, 5.372, 5.216], [11.306, 6.31, 6.217], [6.357, 4.691, 10.421], [5.416, 9.27, 0.726], [10.802, 10.237, 1.261], [9.031, 5.827, 10.351], [10.252, 7.159, 1.664], [1.913, 9.98, 0.075], [1.679, 1.247, 4.528], [10.809, 3.96, 10.966], [8.299, 5.715, 3.036], [5.721, 4.976, 2.498], [3.163, 8.351, 1.631], [1.051, 11.067, 7.141], [4.105, 11.175, 10.664], [10.493, 8.985, 7.35], [3.987, 2.173, 3.104], [2.142, 4.489, 6.649], [2.807, 10.124, 5.391], [10.753, 7.841, 10.7], [9.87, 1.255, 10.747], [1.01, 0.993, 10.5], [8.181, 8.863, 1.671], [5.1, 7.997, 9.751], [1.365, 6.148, 0.381], [8.826, 0.026, 8.38], [7.071, 5.691, 8.38], [7.357, 8.351, 7.946], [10.348, 2.428, 8.3], [1.8, 8.321, 7.239], [7.208, 2.914, 2.397], [4.935, 11.293, 1.99], [7.523, 2.742, 7.099], [4.799, 9.606, 7.174], [2.477, 0.146, 1.887], [0.478, 1.547, 1.96], [1.499, 3.389, 9.282], [5.991, 9.044, 3.309], [5.127, 6.722, 7.552], [4.042, 2.622, 9.909], [0.792, 8.658, 4.176], [3.297, 5.838, 2.29], [6.466, 10.715, 9.611], [6.939, 0.225, 3.271], [0.264, 5.902, 9.037], [7.516, 0.022, 0.651], [11.118, 3.535, 5.802], [5.193, 1.114, 8.166], [9.548, 1.163, 5.965], [2.123, 6.382, 4.766], [3.73, 5.106, 9.182]], "Ta": [[3.695, 10.206, 0.875], [6.674, 10.107, 1.923], [5.84, 2.023, 6.484], [11.303, 2.503, 9.875], [5.364, 1.095, 9.962], [5.261, 6.081, 9.458], [11.052, 5.913, 10.71], [2.97, 3.577, 8.025], [0.961, 4.898, 5.139], [7.216, 4.269, 3.787], [8.36, 0.283, 10.31], [6.723, 6.7, 6.507], [5.906, 9.213, 8.594], [9.46, 3.02, 6.538], [9.738, 8.879, 0.565], [2.096, 8.235, 5.32], [2.517, 0.539, 6.006], [0.864, 0.078, 0.766], [2.092, 2.166, 2.851], [5.817, 1.656, 2.746]], "Te": [[9.996, 6.646, 7.499], [8.642, 10.965, 6.566], [4.093, 3.544, 0.266], [9.732, 6.876, 3.487], [0.689, 9.548, 8.189], [8.053, 4.42, 9.493], [5.059, 6.647, 1.913], [5.138, 9.545, 5.06], [1.814, 7.023, 2.025]]}}, "structure_relaxed_by_dft": {"cubic_cell_side_angstrom": 11.261, "positions_angstrom": {"O": [[6.066, 2.566, 4.546], [5.157, 6.25, 0.13], [3.758, 7.944, 4.891], [8.664, 3.608, 4.832], [6.881, 0.279, 6.337], [8.727, 9.539, 10.395], [8.666, 6.713, 6.042], [4.297, 0.917, 5.695], [5.216, 2.146, 0.667], [2.47, 2.866, 0.986], [2.403, 2.151, 7.065], [9.432, 4.754, 7.542], [4.77, 3.458, 7.113], [6.381, 8.193, 5.436], [7.201, 1.762, 10.053], [10.837, 5.391, 3.669], [1.686, 3.709, 3.631], [6.429, 5.284, 5.187], [0.121, 6.43, 6.08], [6.231, 4.446, 10.124], [5.339, 9.182, 0.63], [10.63, 10.025, 1.229], [8.902, 5.718, 10.39], [10.124, 6.959, 1.593], [1.804, 9.887, 11.239], [1.628, 1.154, 4.468], [10.729, 3.854, 10.937], [8.186, 5.648, 2.984], [5.648, 4.777, 2.503], [3.118, 8.307, 1.649], [1.513, 11.165, 7.63], [4.041, 11.104, 10.495], [10.491, 9.652, 7.026], [3.939, 2.053, 3.093], [2.261, 4.789, 6.518], [2.469, 9.975, 5.432], [10.628, 7.744, 10.546], [10.079, 0.894, 10.746], [1.244, 1.083, 10.393], [8.02, 8.649, 1.731], [4.935, 7.956, 9.604], [1.354, 6.08, 0.377], [8.721, 0.014, 8.341], [7.142, 5.762, 8.343], [7.247, 8.373, 7.856], [10.247, 2.383, 8.286], [1.525, 8.307, 7.363], [7.234, 2.788, 2.373], [4.857, 11.21, 1.858], [7.535, 2.798, 7.068], [4.688, 9.598, 7.147], [2.346, 0.11, 1.813], [0.381, 1.532, 1.89], [1.514, 3.46, 9.133], [5.659, 8.92, 3.24], [5.097, 6.58, 7.435], [3.964, 2.637, 9.798], [0.558, 8.564, 4.187], [3.313, 5.766, 2.106], [6.42, 10.678, 9.621], [6.769, 0.115, 3.316], [0.18, 5.781, 8.944], [7.508, 11.239, 0.738], [11.131, 3.548, 5.83], [5.2, 1.183, 8.147], [9.549, 1.073, 5.973], [2.022, 6.391, 4.377], [3.666, 5.164, 9.196]], "Ta": [[3.575, 10.117, 0.794], [6.541, 9.94, 1.902], [5.868, 1.978, 6.455], [0.079, 2.496, 9.791], [5.351, 1.154, 9.958], [5.261, 6.061, 9.338], [10.939, 5.828, 10.669], [3.007, 3.725, 7.852], [1.023, 4.834, 4.991], [7.213, 4.135, 3.754], [8.352, 0.212, 10.274], [6.722, 6.651, 6.433], [5.804, 9.226, 8.553], [9.46, 2.923, 6.493], [9.56, 8.68, 0.558], [1.792, 8.106, 5.39], [2.5, 0.54, 5.999], [0.687, 0.098, 0.647], [2.045, 2.025, 2.787], [5.763, 1.587, 2.695]], "Te": [[10.055, 6.567, 7.408], [8.643, 10.746, 6.541], [4.002, 3.588, 0.215], [9.622, 6.784, 3.441], [0.609, 9.678, 8.283], [8.0, 4.361, 9.386], [5.118, 6.499, 1.968], [4.947, 9.401, 5.02], [1.823, 6.959, 2.046]]}}, "run_times": ["melt and quench on the learned potential PET-MAD-S 1.6 (with VASP's single points, to correct its pressure), 6 runs (97 atoms): 7,000 to 22,588 s each on 4 vCPUs (AMD EPYC).", "r²SCAN+rVV10 relaxation in VASP, 6 runs (97 atoms): 528 to 1,998 s each on 16 vCPUs (AMD EPYC).", "r²SCAN response to a field in VASP, 4 runs (97 atoms): 1,382 to 2,610 s each on 16 vCPUs (AMD EPYC, Intel Xeon).", "r²SCAN response to a field in VASP (again, by damped steps, as the Born charges had missed their sum rule), 2 runs (97 atoms): 1,806 to 1,958 s each on 16 vCPUs (Intel Xeon).", "r²SCAN+rVV10 force constants in VASP, 4 runs (97 atoms): 518 to 1,129 s each on 16 vCPUs (AMD EPYC, Intel Xeon).", "r²SCAN+rVV10 elastic constants in VASP, 6 runs (97 atoms): 889 to 2,196 s each on 16 vCPUs (AMD EPYC, Intel Xeon).", "HSE06 levels in VASP, 4 runs (97 atoms): 217 to 368 s each on 16 vCPUs (AMD EPYC).", "r²SCAN optical spectrum in VASP, 4 runs (97 atoms): 460 to 951 s each on 16 vCPUs (AMD EPYC, Intel Xeon)."]}